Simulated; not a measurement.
{"formula": "CaMg14Al", "space_group": "Amm2", "property": "relaxed structure and formation energy", "method": {"name": "r²SCAN", "program": "dft", "known_error": "On alloys and other crystals with few anions or none in our tests, it missed measured formation enthalpies by 0.05 eV per atom and volumes by 1.5% on average. Its competing phases and elements may have used any of our builds. Put on one zero, their energies agreed within 0.13 meV per atom in nine of ten, but about one magnetic run in fifty ended in another state."}, "notes": ["A learned potential took the relaxation's first steps, and DFT finished it. No distortion of lower symmetry was looked for, except any that an order of spins or orbitals brings, so the crystal may be unstable against one.", "The hull is built from a list of measured and predicted phases of these elements, in the same method. Most of those were relaxed by a learned potential and then loosely by DFT, which in a few left the potential's cell as it was.", "The states at the Fermi level are averaged over about 0.1 eV.", "A label such as Mg1 counts that element's sites, in the structure's order.", "The formation energy is relative to fcc Ca, hcp Mg and fcc Al.", "The relaxed crystal is itself among the listed phases, one from the Materials Project."], "caution": "Some of these results are doubtful; see the notes after them.", "structure": {"cell": {"a": 10.329, "b": 6.374, "c": 11.23}, "sites": [["Ca", "2a", 0, 0, 0], ["Mg", "2b", 0.5, 0, 0.005], ["Mg", "2b", 0.5, 0, 0.5027], ["Mg", "4c", 0.2376, 0, 0.3423], ["Mg", "4c", 0.2588, 0, 0.8367], ["Mg", "4d", 0, 0.2427, 0.7493], ["Mg", "4e", 0.5, 0.2457, 0.2548], ["Mg", "8f", 0.2536, 0.247, 0.59], ["Al", "2a", 0, 0, 0.5132]], "relaxed_in": "r²SCAN", "before_relaxation": {"source": "a calculated one from the Alexandria database", "space_group": "Amm2", "cell": {"a": 10.382, "b": 6.385, "c": 11.306}, "sites": [["Ca", "2a", 0, 0, 0], ["Mg", "2b", 0.5, 0, 0.0014], ["Mg", "2b", 0.5, 0, 0.4992], ["Mg", "4c", 0.2356, 0, 0.3416], ["Mg", "4c", 0.2563, 0, 0.8355], ["Mg", "4d", 0, 0.2422, 0.749], ["Mg", "4e", 0.5, 0.2462, 0.2518], ["Mg", "8f", 0.253, 0.2469, 0.5887], ["Al", "2a", 0, 0, 0.5127]]}}, "values": {"formation_energy_eV_per_atom": 0.008, "energy_above_hull_meV_per_atom": 55, "cohesive_energy_eV_per_atom": 1.84, "band_gap_eV": 0.0, "states_at_fermi_level_per_eV_per_atom": 0.44, "unenhanced_sommerfeld_coefficient_mJ_per_K2_per_mol_of_atoms": 1.05, "density_g_per_cm3": 1.83, "volume_Å3_per_atom": 23.1, "magnetic_order": "none", "dimensions_of_bonding": 3, "is_polar": true, "nearest_neighbours_Å": {"Mg–Al": 3.07, "Mg–Mg": 3.09, "Ca–Al": 3.19}, "neighbours": {"Ca": "2 Al at 3.19 Å and 10 Mg (2 at 3.21 and 8 at 3.24 Å) [anticuboctahedron]", "Mg1, Mg2 and Mg6": "12 Mg at 3.11 to 3.28 Å [anticuboctahedron]", "Mg3": "1 Al at 3.11 Å and 11 Mg at 3.13 to 3.28 Å [anticuboctahedron]", "Mg4": "11 Mg at 3.11 to 3.27 Å and 1 Ca at 3.24 Å [anticuboctahedron]", "Mg5": "2 Al at 3.07 and 3.39 Å, 8 Mg at 3.09 to 3.28 Å and 2 Ca at 3.21 and 3.24 Å [anticuboctahedron]", "Mg7": "10 Mg at 3.15 to 3.27 Å, 1 Al at 3.18 Å and 1 Ca at 3.24 Å [anticuboctahedron]", "Al": "10 Mg at 3.07 to 3.39 Å and 2 Ca at 3.19 Å [anticuboctahedron]"}, "lowest_mixture_of_other_formulas": [{"formula": "Mg", "share_of_atoms": 0.812}, {"formula": "CaAl2", "space_group": "Fd-3m", "share_of_atoms": 0.094, "formation_energy_eV_per_atom": -0.363, "structure_is_from": "the Materials Project"}, {"formula": "CaMg2", "space_group": "P6_3/mmc", "share_of_atoms": 0.094, "formation_energy_eV_per_atom": -0.131, "structure_is_from": "the Materials Project"}], "energy_above_that_mixture_meV_per_atom": 55}, "notes_on_the_results": {"notes": ["Learned potentials relaxed some other structures of this formula and put them higher, and DFT didn't calculate them, so one may still be lower. The nearest is in space group P-6m2, and is estimated to lie about 15 meV per atom higher.", "No moments survive from a start with parallel spins."]}, "run_times": {"relaxation_and_ground_state": ["The learned potential PET-MAD, first guess at the structure, which DFT may not use (16 atoms): 11 s on 4 vCPUs (Intel Xeon).", "r²SCAN single point, 2 runs (16 atoms): 15 s (108 k-points, light settings) and 27 s (24 k-points, spin-polarised) on 4 vCPUs.", "r²SCAN single point, 2 runs (16 atoms): 14 s (108 k-points, spin-polarised, light settings) and 25 s (648 k-points) on 16 vCPUs (AMD EPYC).", "r²SCAN relaxation, 2 runs (16 atoms, 5 steps): 17 s (108 k-points) and 42 s (648 k-points) on 16 vCPUs (AMD EPYC).", "r²SCAN single point with band energies (16 atoms, 120 k-points, bands at 134 k-points): 28 s on 16 vCPUs (AMD EPYC).", "Together these used 37 vCPU-minutes."]}}